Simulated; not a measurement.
{"formula": "Sr3Al3Ge2SbO14", "space_group": "P321", "property": "point defect", "of": {"defect": "W on Sb's site"}, "method": {"name": "r²SCAN supercell at one k-point, searched from several starting structures in PBEsol, relaxed in VASP, given its energies by single points in our DFT code, corrected for its size, and set against HSE06's band edges", "program": "VASP 6.6.1 for the supercells' structures, with our DFT code for their energies, our DFT code for the band edges and the permittivity, and pydefect 0.10.1 for the correction", "known_error": "Twenty donors' levels were 0.15 eV from measured ones on average, but the seven deeper than 0.1 eV were 0.4 off and the worst 1.4; formation energies were 0.5 eV off for Schottky and Frenkel pairs, nearly all in halides, and a like calculation of neutral oxygen vacancies was 0.8 eV off. All those tests but the oxygen vacancies' had VASP's energies for the supercells, and not our DFT code's. The cells weren't relaxed again in our DFT code, which would usually change the energies only slightly. A capture's relaxation and emission peak are more sensitive to that."}, "notes": ["Charges from +1 to −1 were calculated, in a supercell of 69 atoms whose images lie 9.7 Å apart. There, at one mean-value k-point, away from Γ, VASP relaxed eleven defect structures with PBEsol, and then, with r²SCAN, the best at each charge that the defect held. A relaxation stops, often at its first step in the second functional, once it is predicted to gain under 4 meV more in the first or 8 meV in the second, and that gain is counted. One that runs out of steps may have up to 50 meV left. The size correction (after Kumagai and Oba) uses a static permittivity of 9.5 to 12.5 by axis.", "Where W has a partly filled d or f shell, its levels are less sure, since r²SCAN misplaces such a shell.", "Spin–orbit coupling is left out, though it is strong in the 5d shell of W, so any level or spin that involves that shell is less sure.", "The remaining notes are on the crystal's structure and ground state.", "The gap in r²SCAN is typically 20 to 30% too narrow, by our tests."], "structure": {"cell": {"a": 8.311, "c": 5.051}, "sites": [["Sr", "3e", 0.4259, 0, 0], ["Al", "3f", 0.7512, 0, 0.5], ["Ge", "2d", "1/3", "2/3", 0.4771], ["Sb", "1a", 0, 0, 0], ["O", "2d", "1/3", "2/3", 0.8167], ["O", "6g", 0.0968, 0.2195, 0.7633], ["O", "6g", 0.1586, 0.6998, 0.334]], "relaxed_in": "r²SCAN", "starting_structure": "a calculated one from the Materials Cloud three-dimensional crystals database, as copied in the data set Massive Atomic Diversity"}, "values": {"host_band_gap_eV": 5.47, "stable_charges": [1, 0, -1], "transition_levels": [{"charges": "+1/0", "above_valence_band_eV": 4.21, "below_conduction_band_eV": 1.26}, {"charges": "0/-1", "above_valence_band_eV": 5.19, "below_conduction_band_eV": 0.28}], "formation_energy_with_fermi_level_at_valence_band_top_eV": {"+1": -2.87, "0": 1.34, "-1": 6.53}, "formation_energy_with_fermi_level_in_mid_gap_eV": -0.14, "growth_for_these_energies": {"favours_the_defect": "most", "chemical_potentials_from_elements_at_0_K_eV": {"W": -2.61, "Sb": 0.0}, "in_equilibrium_with": ["elemental Sb", "solid SrAl₁₂O₁₉ from the Materials Project", "solid Sr₂Al₂GeO₇ (structure by analogy)", "solid Sr₃Al₂Ge₄O₁₄ from our own calculations", "solid SrWO₄ from the Materials Project"]}, "unpaired_electrons": {"+1": 0, "0": 1, "-1": 2}, "capture_of_a_carrier": {"charge_before": 0, "captures": "hole", "zero_phonon_line_eV": 4.21, "relaxation_energy_eV": null, "mean_phonon_energy_meV": null, "huang_rhys_factor": null, "classical_barrier_to_nonradiative_capture_eV": null, "emission_peak_if_radiative_eV": null, "emission_width_at_300_K_eV": null}}, "ground_state": {"method": "r²SCAN", "program": "our DFT code", "energy_above_hull_meV_per_atom": 0, "magnetic_order": "none"}, "notes_on_the_results": {"notes": ["Aligned by the mean electrostatic potential, HSE06's valence-band top lies 0.83 eV below r²SCAN's, and its conduction-band bottom 0.30 eV above r²SCAN's, whose gap is 4.34 eV with the supercell's settings. These values leave out spin–orbit coupling, which hardly changes the ground state's gap. Unless it is said below, a deep level stays put while those edges move, so its depth changes by that edge's shift.", "The formation energies and levels are from single points in our DFT code with r²SCAN, at the same k-point, on the structures that VASP relaxed: the perfect cell's and the defect's at charges of +1, 0 and −1. The elements' energies are our DFT code's too, as the chemical potentials are. The structures, the spins, the orbitals that decide which states count and the relaxation that follows a capture are VASP's. So are r²SCAN's own gap and band edges above, and the energy by which the perfect crystal traps a carrier, which therefore compares only roughly with the energies here.", "At a charge of +1, it has 6 O at 1.93 Å, where Sb had 6 O at 1.98 Å. At a charge of 0, with one unpaired electron and 84% of the atoms' spin on one W, it has 6 O at 1.94 to 2.04 Å, where Sb had 6 O at 1.98 Å. At a charge of −1, with two unpaired electrons and 90% of the atoms' spin on one W, it has 6 O at 2.00 to 2.10 Å, where Sb had 6 O at 1.98 Å.", "At a charge of 0 the defect can capture a hole from the valence-band top, which frees 4.21 eV. The energy that the atoms then give to phonons is too sensitive to the small forces that were left on the initial structure, so it isn't given, and nor is what follows from it. Any error in HSE06's gap passes into these energies. Transitions within W's own d or f shells weren't calculated. The hole is taken from its band's edge, though by this method it first traps itself in this crystal, by 0.85 eV, which would lower the zero-phonon line by as much.", "O₂ is taken as no richer than at 1000 K and 1 bar, and all else is at 0 K. With the Fermi level less than 2.87 eV above the valence-band top its energy is below zero, so it would form until it had pushed the Fermi level back.", "The level (0/−1) lies inside r²SCAN's own conduction band, and would leave the gap if it moved with that edge to HSE06's. By this method, the last electron at a charge of −1 is bound hardly more deeply, if at all, than one that traps itself in the perfect crystal, which gains 0.36 eV with its self-interaction avoided. So it may belong or pass to the host, and that charge may not be stable. Each charge's spin was chosen at a k-point that splits degenerate levels, and in PBEsol unless another came close there, so a higher one may be the true one. Only the nearest neighbours are listed, so longer bonds may be left out. HSE06 often makes so wide a gap too narrow, by a few tenths of an eV or, in the widest, by over 2 eV, so levels may lie further from one edge or both than is given, and one just inside the true gap may be missed. The edges' error also passes into the formation energies of charged states, and of those with a shallow or localised carrier."]}, "run_times": {"this_property": ["Our DFT code, r²SCAN single point (23 atoms, 36 k-points): 21 s on 4 vCPUs (Intel Xeon Platinum 8259CL).", "Our DFT code, HSE06 single point with band energies (23 atoms, 36 k-points, bands at 2 k-points): 74 s on 16 vCPUs (AMD EPYC).", "Our DFT code, r²SCAN single point with band energies (23 atoms, 72 k-points, bands at 4 k-points): 18 s on 4 vCPUs (AMD EPYC).", "Our DFT code, r²SCAN DFPT Γ-point phonons, permittivity and Born charges with their ground state (23 atoms, 36 k-points, further k-points of its own for the field's response): 71 s on 16 vCPUs (AMD EPYC).", "pydefect, finite-size charge corrections, 12 runs: 2 to 3 s each on 4 vCPUs (AMD EPYC), summing to 34 s.", "Our DFT code, r²SCAN single point, 4 runs (69 atoms, 1 k-point): from 53 s (charged cell) to 84 s (spin-polarised, charged cell) on 4 vCPUs (Intel Xeon), summing to 4.5 min.", "Its runs, timed or not, include those on the perfect crystal, and any on an element, but not those behind its hull of competing phases."]}}